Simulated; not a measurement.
{"formula": "LuY3O6", "space_group": "C2", "property": "spontaneous polarisation and its reversal", "method": {"name": "r²SCAN, by the Berry phase along a path from a relaxed non-polar structure, at 0 K", "program": "The DFT code, with our own scripts for that structure, the path, the branch and the barrier", "known_error": "In our tests on 22 ferroelectric phases, the polarisation at 0 K was typically 28% from the one measured at finite temperature and usually too high, by half or more in all five with barriers under 5 meV per atom. At worst it was 6.6 times the measured one in SrBi₂Ta₂O₉ and 3.5 times in Sn₂P₂S₆, or 1.9 and 2.3 times other published values, which we took up only after seeing those misses. No measurement tests the barrier or the field."}, "notes": ["The polarisation by this route is the change from the reference, a non-polar structure halfway to the reversed crystal, on the one branch that the Berry phase follows over 7 points of a path from there to the crystal, which are interpolated and not relaxed. It is the charge that this route carries, and one that moves other atoms, or turns whole molecules, can give another size or the opposite sign.", "The reference was relaxed with its symmetry held, and is given with its own axes, origin and order of sites.", "Of six far references that were found, DFT was given only the two that a learned potential, PET-OMat, chose after relaxing each itself. No value here is the potential's.", "References were sought only in the crystal's primitive cell. An antipolar order that needs a larger cell wasn't tried, and could lie far lower, even below the crystal.", "Beside a near reference, a far one is taken for the top of the polar well only where a firm path with a low barrier leads to it.", "The remaining notes are on the crystal's structure and ground state.", "The gap in r²SCAN is typically 20 to 30% too narrow, by our tests."], "caution": "Some of these results are doubtful; see the notes after them.", "values": {"spontaneous_polarisation_μC_per_cm2": null, "switching_barrier_upper_bound_meV_per_atom": 176, "polar_well_depth_upper_bound_meV_per_atom": 160, "ideal_switching_field_upper_bound_MV_per_cm": null, "polarisation_by_this_route_μC_per_cm2": 0.3, "its_components_along_the_axes_μC_per_cm2": {"b": -0.3}, "quanta_between_branches_μC_per_cm2": {"b": 28.8}, "shifts_along_the_polarisation_Å": {"Lu1": 0.89, "Lu2": -0.19, "Lu3": 0.0, "Y1": 0.18, "Y2": -0.86, "Y3": 0.02, "Y4": 0.0, "Y5": 0.0, "Y6": 0.0, "Y7": 0.0, "O1": -0.28, "O2": 0.2, "O3": -0.2, "O4": 0.28, "O5": 0.17, "O6": 0.09, "O7": -0.07, "O8": -0.16, "O9": -1.05, "O10": 1.04, "O11": -1.03, "O12": 1.01}, "reference_band_gap_eV": 3.45, "reference_energy_above_the_crystal_meV_per_atom": 160, "reference_structure": {"space_group": "C2/m", "cell": {"a": 15.57, "b": 9.131, "c": 11.24, "beta": 133.57}, "sites": [["Lu", "4g", 0, 0.1978, 0], ["Lu", "4i", 0.2587, 0, 0.2893], ["Y", "4e", 0.25, 0.25, 0], ["Y", "4f", 0.25, 0.25, 0.5], ["Y", "4h", 0, 0.2021, 0.5], ["Y", "4i", 0.0004, 0, 0.7515], ["Y", "4i", 0.2621, 0, 0.79], ["Y", "4i", 0.4997, 0, 0.7492], ["O", "4i", 0.0976, 0, 0.0136], ["O", "4i", 0.0977, 0, 0.5104], ["O", "4i", 0.327, 0, 0.6702], ["O", "4i", 0.3285, 0, 0.1775], ["O", "8j", 0.1091, 0.3417, 0.99], ["O", "8j", 0.1146, 0.3454, 0.4966], ["O", "8j", 0.1261, 0.1484, 0.7639], ["O", "8j", 0.1259, 0.1496, 0.2609]]}}, "structure": {"cell": {"a": 14.913, "b": 10.548, "c": 10.543, "beta": 134.99}, "sites": [["Lu", "2a", 0, 0, 0], ["Lu", "2a", 0, 0.498, 0], ["Lu", "4c", 0.249, 0.2819, 0.2166], ["Y", "2b", 0, 0.0636, 0.5], ["Y", "2b", 0, 0.5656, 0.5], ["Y", "4c", 0.0009, 0.2808, 0.2478], ["Y", "4c", 0.0005, 0.7827, 0.7504], ["Y", "4c", 0.2174, 0.5319, 0.4671], ["Y", "4c", 0.2187, 0.0319, 0.969], ["Y", "4c", 0.249, 0.7819, 0.2809], ["O", "4c", 0.0959, 0.6501, 0.2038], ["O", "4c", 0.0981, 0.4119, 0.4879], ["O", "4c", 0.0995, 0.1517, 0.995], ["O", "4c", 0.1017, 0.9104, 0.7087], ["O", "4c", 0.128, 0.9249, 0.2778], ["O", "4c", 0.1285, 0.423, 0.9793], ["O", "4c", 0.1301, 0.1409, 0.4787], ["O", "4c", 0.1305, 0.6427, 0.7814], ["O", "4c", 0.1395, 0.8818, 0.0202], ["O", "4c", 0.1409, 0.1842, 0.7626], ["O", "4c", 0.1417, 0.3798, 0.2587], ["O", "4c", 0.1432, 0.6863, 0.5239]], "relaxed_in": "r²SCAN", "starting_structure": "a guess, made by putting other elements into another crystal's structure, and relaxing or resizing it with learned potentials"}, "ground_state": {"method": "r²SCAN", "program": "dft", "energy_above_hull_meV_per_atom": 2, "magnetic_order": "none"}, "notes_on_the_results": {"notes": ["The polarisation is given as this route's and not as the crystal's, since the route carries so little charge for its barrier that a field is unlikely to drive it.", "The shifts of the crystal's sites run from the reference to the crystal, and are measured from the mean of the O atoms. The largest shift in any direction is 1.19 Å, of O.", "The path has a hump, 63% of the way from the crystal to the reference. It may be far smaller or absent on a better path, and another route could be easier. Without the hump, the barrier would be the reference's own height.", "No switching field is given, since the polarisation is under 1 μC/cm².", "The path has a gap at every point that was calculated.", "The search went on to far references, which take a large shear, or a shift of over 1.2 Å for some atom or 0.56 Å as a root mean square. Their paths' values are printed only for comparison, since a real crystal may well not switch by so long a route.", "A far one, in space group P-1, lies 0.0 meV per atom below the crystal. Its unrelaxed path's barrier is 433 meV per atom from the crystal's side and 433 from that lower structure's, and it carries 0.3 μC/cm².", "A far one, in space group C222, lies 498 meV per atom above the crystal. Its unrelaxed path's barrier is 498 meV per atom, and it carries 0.3 μC/cm²."]}, "run_times": {"this_property": ["r²SCAN relaxation, 6 runs (40 atoms): from 14 s (18 k-points, 2 steps) to 47 s (3×3×3 k-mesh, 11 steps) on 16 vCPUs (AMD EPYC), summing to 2.5 min.", "r²SCAN single point, 4 runs (40 atoms): from 25 s (72 k-points) to 38 s (4×4×4 k-mesh) on 16 vCPUs (AMD EPYC), summing to 2.0 min.", "r²SCAN single point with band energies, 6 runs (40 atoms): from 16 s (3×3×3 k-mesh, bands at 4 k-points) to 43 s (3×3×3 k-mesh, bands at 80 k-points) on 16 vCPUs (AMD EPYC), summing to 2.6 min.", "r²SCAN single point with Berry-phase polarisation, 26 runs (40 atoms, 3×3×3 k-mesh): 12 to 29 s each on 16 vCPUs (AMD EPYC), summing to 9.2 min.", "r²SCAN single point with Berry-phase polarisation (40 atoms, 3×3×3 k-mesh): 47 s on 4 vCPUs (AMD EPYC).", "The learned potential PET-OMat, screening of polarisation-switching paths (40 atoms, 6 paths): 42 s on 4 vCPUs (Intel Xeon).", "Together these used 4.5 vCPU-hours."]}}